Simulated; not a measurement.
{"material": "amorphous Hf₄₄La₃₇Al₁₉ oxide", "family": "amorphous high-κ oxides", "design": {"base": "Hf", "second": "Al", "second_percent": 19, "third": "La", "third_percent": 37, "fourth": null, "fourth_percent": 0, "nitrogen": 0}, "nominal_atomic_percent": {"Al": 6.99, "Hf": 16.18, "La": 13.6, "O": 63.24}, "method": "One cell of this glass, which learned potentials quenched from the melt and DFT then relaxed. One cell's values scatter about the glass's. Springs kept the hot anions from pairing. So fast a quench leaves more disorder than a real glass has, and the composition may really crystallise or unmix. VASP then calculated the cells in r²SCAN+rVV10 at one k-point, without spin. A cell counts as relaxed if no force is over 0.15 eV/Å. A learned potential proposes how the ions follow a strain or a field, and directions in which it slides are pinned. That can leave one cell's modulus a fifth too high. The moduli are Voigt's averages, an upper bound. Neighbours are counted within 1.32 times the cation's usual distance to its three nearest anions, and their means are over the cations. The mean bond length averages each kind of bond's median. The formation energy is from the elements' crystals and molecules, whose runs had their own cutoff and k-meshes, with no correction. The electrons' responses are plain r²SCAN's. The spectrum is of independent electrons on a finer mesh, with the empty bands raised by HSE06's shift. Tauc's line is fitted where α is 30,000 to 200,000 per cm, and no gap is given where it ends well below the cells' lowest transitions. The index is at 633 nm, from ε∞ in a finite field, with that spectrum's dispersion.", "check_against_measurements": {"summary": "Against measurements on dense films and bulk glasses of oxides and oxynitrides, this method's mean error, and its root-mean-square error in a change, were: density 1% low and 5% (45 cases); Young's modulus 18% low and 21% (29 cases); index 1% high and 3% (34 cases); dielectric constant κ 3% low and 37% (76 cases); Tauc gap 13% low and 23% (31 cases, and 1 with no value). Over amorphous materials of all sorts, they were 1% high and 2% for 50 bond lengths, and 1% high and 13% for 53 coordination numbers. No formation energy or thermal conductivity was compared.", "properties": {"density": {"bar": "met", "least_change_taken_as_resolved": "12%"}, "Young's modulus": {"bar": "missed, with an error in a change of 21% (23% among films), against a bar of 11% and 64% for predicting no change", "least_change_taken_as_resolved": "26%"}, "refractive index": {"bar": "missed, with an error in a change of 4.1% among films, against a bar of 3.5% and 19% for predicting no change", "least_change_taken_as_resolved": "7%"}, "dielectric constant κ": {"bar": "missed, with an error in a change of 37% (45% among films), against a bar of 15% and 90% for predicting no change", "least_change_taken_as_resolved": "57%"}, "Tauc gap": {"bar": "missed, with an error in a change of 23%, against a bar of 9% and 39% for predicting no change", "least_change_taken_as_resolved": "26%"}, "mean bond length": {"bar": "missed, with an error in a change of 2.7% among films, against a bar of 2% and 22% for predicting no change", "least_change_taken_as_resolved": "4%"}, "mean coordination number": {"bar": "missed, with an error in a change of 13% (15% among films), against a bar of 10% and 69% for predicting no change", "least_change_taken_as_resolved": "17%"}}}, "known_limit": "In the comparison with measurements, five of nine films with much La or Zr had a calculated κ of 1.6 to 1.8 times the measured one, though two of LaLuO₃ had a third too little. So a rise in κ that comes from adding either may not be real.", "atoms_in_the_cell": {"Al": 8, "Hf": 16, "La": 14, "O": 65}, "density_g_per_cm3": 6.974, "youngs_modulus_gpa": 114.712, "mean_coordination": 6.026, "mean_bond_length_angstrom": 2.21, "formation_energy_ev_per_atom": -3.675, "bulk_modulus_gpa": 98.159, "shear_modulus_gpa": 43.943, "failures": [], "structure_from_the_learned_potential": {"cubic_cell_side_angstrom": 11.309, "positions_angstrom": {"Al": [[9.542, 1.012, 4.241], [0.29, 1.59, 9.038], [4.377, 8.092, 0.149], [2.424, 0.984, 7.022], [5.054, 10.755, 7.437], [8.629, 6.372, 2.418], [7.245, 3.145, 5.42], [7.446, 10.259, 5.446]], "Hf": [[4.447, 7.846, 6.481], [2.494, 6.814, 3.32], [0.579, 7.153, 6.682], [3.118, 5.704, 9.288], [1.575, 1.509, 3.754], [9.47, 3.697, 10.47], [0.447, 6.789, 0.561], [7.87, 9.0, 0.476], [4.838, 3.872, 3.748], [3.802, 2.355, 9.275], [7.958, 2.77, 2.327], [9.774, 3.304, 6.799], [2.18, 9.525, 5.255], [7.308, 9.174, 8.374], [8.002, 6.81, 5.903], [7.423, 1.163, 8.579]], "La": [[9.904, 0.491, 0.418], [9.54, 6.593, 9.0], [2.371, 4.261, 6.201], [4.898, 0.365, 4.127], [1.852, 2.939, 0.79], [10.502, 10.54, 7.065], [10.33, 8.881, 3.486], [6.18, 4.674, 7.862], [5.802, 7.846, 3.136], [5.866, 4.798, 0.254], [5.484, 0.26, 0.165], [10.876, 4.774, 3.71], [2.359, 10.129, 1.622], [1.561, 9.274, 9.484]], "O": [[5.365, 8.982, 7.839], [9.839, 4.297, 8.479], [2.531, 1.942, 5.572], [0.15, 11.218, 9.56], [10.45, 5.558, 10.959], [5.867, 8.97, 0.595], [5.514, 3.785, 5.71], [4.354, 6.345, 7.749], [9.415, 9.61, 1.574], [1.155, 0.856, 1.778], [10.331, 6.805, 2.206], [3.64, 2.424, 3.074], [1.845, 2.049, 8.329], [3.446, 4.103, 10.583], [5.62, 5.162, 2.5], [0.042, 3.912, 5.82], [8.002, 4.749, 5.963], [11.12, 8.294, 8.262], [2.567, 11.011, 3.932], [9.019, 10.868, 5.046], [8.724, 1.882, 9.865], [3.342, 1.405, 10.966], [7.732, 4.755, 10.178], [4.593, 6.626, 10.492], [3.428, 9.443, 10.856], [5.817, 2.4, 9.299], [6.501, 9.864, 4.049], [8.549, 4.678, 2.783], [1.76, 6.772, 10.316], [9.483, 2.901, 0.99], [3.792, 3.995, 8.084], [6.54, 2.477, 3.886], [0.955, 3.247, 3.006], [1.417, 8.621, 3.289], [8.309, 8.444, 9.951], [5.997, 7.029, 5.428], [10.543, 1.655, 7.581], [0.592, 8.77, 0.352], [1.106, 6.322, 4.839], [7.665, 2.539, 7.105], [7.509, 7.093, 1.333], [0.198, 8.934, 5.579], [8.544, 10.777, 8.299], [7.433, 6.886, 7.913], [4.54, 10.908, 2.083], [1.558, 10.817, 6.832], [11.231, 0.772, 4.517], [7.74, 10.966, 0.051], [6.097, 10.927, 9.033], [8.39, 7.304, 3.937], [3.967, 0.777, 7.861], [1.499, 5.743, 1.895], [1.532, 5.737, 7.819], [8.887, 1.003, 2.633], [4.086, 10.125, 6.011], [8.983, 2.59, 4.845], [9.947, 6.586, 6.501], [3.647, 8.066, 4.54], [6.461, 0.028, 6.455], [2.415, 8.178, 6.905], [3.729, 7.66, 1.793], [3.433, 5.219, 4.239], [0.067, 2.612, 10.447], [6.493, 2.612, 1.06], [8.02, 8.907, 6.454]]}}, "structure_relaxed_by_dft": {"cubic_cell_side_angstrom": 11.298, "positions_angstrom": {"Al": [[9.543, 1.008, 4.246], [0.292, 1.605, 9.023], [4.373, 8.079, 0.134], [2.43, 0.977, 7.021], [5.05, 10.731, 7.442], [8.616, 6.369, 2.417], [7.229, 3.142, 5.42], [7.441, 10.239, 5.453]], "Hf": [[4.445, 7.846, 6.454], [2.491, 6.801, 3.305], [0.573, 7.147, 6.672], [3.1, 5.704, 9.276], [1.573, 1.504, 3.755], [9.466, 3.703, 10.462], [0.445, 6.796, 0.561], [7.862, 8.992, 0.468], [4.839, 3.87, 3.726], [3.79, 2.349, 9.276], [7.967, 2.764, 2.335], [9.763, 3.305, 6.79], [2.17, 9.516, 5.244], [7.299, 9.159, 8.377], [7.989, 6.802, 5.889], [7.412, 1.165, 8.582]], "La": [[9.902, 0.497, 0.401], [9.525, 6.58, 8.978], [2.395, 4.271, 6.19], [4.888, 0.367, 4.145], [1.837, 2.942, 0.797], [10.488, 10.535, 7.062], [10.307, 8.882, 3.482], [6.163, 4.683, 7.844], [5.79, 7.852, 3.119], [5.865, 4.779, 0.236], [5.472, 0.243, 0.167], [10.864, 4.774, 3.715], [2.361, 10.121, 1.623], [1.552, 9.277, 9.471]], "O": [[5.359, 8.958, 7.832], [9.83, 4.293, 8.475], [2.552, 1.932, 5.57], [0.159, 11.225, 9.56], [10.437, 5.569, 10.944], [5.859, 8.958, 0.58], [5.497, 3.795, 5.696], [4.318, 6.33, 7.703], [9.408, 9.606, 1.564], [1.138, 0.844, 1.785], [10.324, 6.794, 2.208], [3.622, 2.433, 3.063], [1.853, 2.053, 8.32], [3.405, 4.101, 10.572], [5.609, 5.162, 2.471], [0.052, 3.906, 5.821], [7.986, 4.739, 5.958], [11.098, 8.283, 8.249], [2.566, 11.0, 3.927], [9.01, 10.857, 5.054], [8.728, 1.886, 9.858], [3.348, 1.408, 10.977], [7.73, 4.76, 10.172], [4.591, 6.621, 10.448], [3.433, 9.442, 10.835], [5.809, 2.385, 9.316], [6.493, 9.842, 4.062], [8.529, 4.677, 2.797], [1.753, 6.787, 10.298], [9.494, 2.911, 1.0], [3.802, 3.99, 8.09], [6.53, 2.463, 3.892], [0.949, 3.243, 3.012], [1.414, 8.608, 3.281], [8.309, 8.417, 9.945], [5.988, 7.016, 5.411], [10.532, 1.656, 7.573], [0.598, 8.78, 0.353], [1.116, 6.319, 4.834], [7.65, 2.521, 7.095], [7.503, 7.092, 1.331], [0.189, 8.93, 5.568], [8.53, 10.764, 8.299], [7.416, 6.865, 7.897], [4.559, 10.863, 2.109], [1.562, 10.796, 6.846], [11.229, 0.757, 4.537], [7.732, 10.953, 0.027], [6.093, 10.898, 9.027], [8.379, 7.309, 3.93], [3.964, 0.759, 7.872], [1.501, 5.726, 1.876], [1.519, 5.73, 7.814], [8.896, 0.999, 2.636], [4.08, 10.108, 6.011], [8.978, 2.591, 4.841], [9.936, 6.562, 6.466], [3.64, 8.064, 4.52], [6.451, 0.019, 6.455], [2.408, 8.164, 6.885], [3.719, 7.646, 1.774], [3.44, 5.219, 4.226], [0.076, 2.631, 10.428], [6.491, 2.599, 1.073], [8.018, 8.889, 6.455]]}}, "run_times": ["melt and quench on the learned potential PET-MAD-S 1.6 (with VASP's single points, to correct its pressure), 6 runs (98 to 103 atoms): 3,950 to 6,711 s each on 4 vCPUs (AMD EPYC, Intel Xeon).", "r²SCAN+rVV10 relaxation in VASP, 6 runs (98 to 103 atoms): 495 to 1,494 s each on 16 vCPUs (AMD EPYC, Intel Xeon).", "r²SCAN response to a field in VASP, 4 runs (98 atoms): 2,102 to 3,294 s each on 16 vCPUs (AMD EPYC).", "r²SCAN+rVV10 force constants in VASP, 4 runs (98 atoms): 948 to 1,535 s each on 16 vCPUs (AMD EPYC, Intel Xeon).", "r²SCAN+rVV10 elastic constants in VASP, 6 runs (98 to 103 atoms): 1,423 to 3,189 s each on 16 vCPUs (AMD EPYC, Intel Xeon).", "HSE06 levels in VASP, 4 runs (98 atoms): 256 to 419 s each on 16 vCPUs (AMD EPYC, Intel Xeon).", "r²SCAN optical spectrum in VASP, 4 runs (98 atoms): 607 to 1,247 s each on 16 vCPUs (AMD EPYC, Intel Xeon)."]}